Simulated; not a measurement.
{"formula": "Zr2NiRh", "space_group": "Amm2", "property": "relaxed structure and formation energy", "method": {"name": "r²SCAN", "program": "dft", "known_error": "On alloys and other crystals with few anions or none in our tests, it missed measured formation enthalpies by 0.05 eV per atom and volumes by 1.5% on average. Its competing phases and elements may have used any of our builds. Put on one zero, their energies agreed within 0.13 meV per atom in nine of ten, but about one magnetic run in fifty ended in another state."}, "notes": ["A learned potential took the relaxation's first steps, and DFT finished it. No distortion of lower symmetry was looked for, except any that an order of spins or orbitals brings, so the crystal may be unstable against one.", "The hull is built from a list of measured and predicted phases of these elements, in the same method. Most of those were relaxed by a learned potential and then loosely by DFT, which in a few left the potential's cell as it was.", "In our tests the cohesive energies of 22 transition metals missed by 0.4 eV per atom on average, and a compound carries its elements' errors in proportion.", "The states at the Fermi level are averaged over about 0.1 eV.", "A label such as Zr1 counts that element's sites, in the structure's order.", "The formation energy is relative to ω-Zr (lower in r²SCAN than its usual form), ferromagnetic fcc Ni and fcc Rh.", "Our list of phases has no other structure of this formula, so none was compared."], "structure": {"cell": {"a": 4.173, "b": 3.319, "c": 10.053}, "sites": [["Zr", "2a", 0, 0, 0], ["Zr", "2b", 0.5, 0, 0.2811], ["Ni", "2a", 0, 0, 0.7302], ["Rh", "2b", 0.5, 0, 0.553]], "relaxed_in": "r²SCAN", "before_relaxation": {"source": "a guess, made by putting other elements into another crystal's structure, and relaxing or resizing it with learned potentials", "space_group": "Amm2", "cell": {"a": 4.173, "b": 3.322, "c": 10.045}, "sites": [["Zr", "2a", 0, 0, 0], ["Zr", "2b", 0.5, 0, 0.2806], ["Ni", "2a", 0, 0, 0.7304], ["Rh", "2b", 0.5, 0, 0.5524]]}}, "values": {"formation_energy_eV_per_atom": -0.645, "energy_above_hull_meV_per_atom": 18, "cohesive_energy_eV_per_atom": 6.01, "band_gap_eV": 0.0, "states_at_fermi_level_per_eV_per_atom": 0.76, "unenhanced_sommerfeld_coefficient_mJ_per_K2_per_mol_of_atoms": 1.79, "density_g_per_cm3": 8.21, "volume_Å3_per_atom": 17.41, "magnetic_order": "none", "dimensions_of_bonding": 3, "is_polar": true, "nearest_neighbours_Å": {"Zr–Ni": 2.71, "Zr–Rh": 2.72}, "neighbours": {"Zr1": "3 Ni (1 at 2.71 and 2 at 2.85 Å), 4 Rh at 2.72 Å and 8 Zr (2 at 3.32, 4 at 3.46 and 2 at 3.51 Å)", "Zr2": "4 Ni at 2.71 Å, 3 Rh (1 at 2.73 and 2 at 2.83 Å) and 8 Zr (2 at 3.32, 4 at 3.46 and 2 at 3.51 Å)", "Ni": "7 Zr (5 at 2.71 and 2 at 2.85 Å) and 2 Rh at 2.74 Å", "Rh": "7 Zr (4 at 2.72, 1 at 2.73 and 2 at 2.83 Å) and 2 Ni at 2.74 Å"}, "shortest_distances_of_other_pairs_Å": {"Ni–Ni": 3.32, "Rh–Rh": 3.32}, "lowest_mixture_of_other_formulas": [{"formula": "ZrNi", "space_group": "Cmcm", "share_of_atoms": 0.5, "formation_energy_eV_per_atom": -0.456, "structure_is_from": "the Materials Project"}, {"formula": "ZrRh", "space_group": "Pnma", "share_of_atoms": 0.5, "formation_energy_eV_per_atom": -0.871, "structure_is_from": "the Materials Project"}], "energy_above_that_mixture_meV_per_atom": 18}, "notes_on_the_results": {"notes": ["The relaxed crystal is itself among the listed phases, one built by analogy with a form of Zr₂CoNi.", "No lower state came from starting with parallel or opposed spins."]}, "run_times": {"relaxation_and_ground_state": ["The learned potential PET-OMat, first guess at the structure, which DFT may not use (4 atoms): 8 s on 4 vCPUs (Intel Xeon).", "r²SCAN single point, 10 runs: from 8 s (4 atoms, 480 k-points, light settings) to 36 s (8 atoms, 240 k-points, spin-polarised, light settings) on 4 vCPUs (AMD EPYC), summing to 3.2 min.", "r²SCAN relaxation (4 atoms, 540 k-points, 6 steps): 24 s on 4 vCPUs (AMD EPYC).", "r²SCAN relaxation (4 atoms, 3,000 k-points, 6 steps): 24 s on 16 vCPUs (AMD EPYC).", "r²SCAN single point with band energies (4 atoms, 648 k-points, bands at 490 k-points): 23 s on 4 vCPUs (AMD EPYC).", "Together these used 23 vCPU-minutes."]}}